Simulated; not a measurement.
{"molecule": "MoCl(CO)4", "what": "The cross section and rate for the ionisation of tetracarbonylchloromolybdenum by electrons, with its polarisability, in the gas", "formula": "C4ClMoO4", "ligands": {"CO": "carbonyl"}, "about": "Each species is calculated as one molecule in vacuum, in its lowest form found. Molecules are chosen to fill series, and some have never been made.", "series": ["The ions of MCl(CO)4, in the gas", "The ions of Mo(CO)4X, in the gas", "The ions of MoClₙ(CO)4, in the gas", "The ions of MoCl(CO)ₙ, in the gas"], "method": {"structure": "The lowest form found of the neutral, a doublet, from starts that the learned potential OrbMol-v2 proposed. It was relaxed in ωB97X-D3(BJ), in PySCF.", "cross_section": "The binary-encounter-Bethe (BEB) model of Kim and Rudd (Phys. Rev. A 50, 3954), a formula with no fitted constant, on the binding and kinetic energies of Hartree–Fock orbitals from PySCF 2.15.1. Those are in def2-TZVP. The level with the largest share (98%) of the orbital that ωB97X-D3(BJ)'s ion lacks is moved to ωB97M-V's vertical ionisation energy, as is any that lies above that, and the others keep Hartree–Fock's energies, which are often too deep. The rates depend strongly on those levels, so they're rougher than the peak. It's the total over all the ions that a collision gives, but leaves out excitation followed by autoionisation. Orbitals of like energies are listed together. Atoms beyond Ne have that basis uncontracted, and SBKJC core potentials, after Huo and Kim (Chem. Phys. Lett. 319, 576). Ionisation from those cores is left out.", "on_G₀W₀'s_levels": "The same sum, on ωB97X-D3(BJ)'s orbitals in that basis, with their binding energies from PySCF's G₀W₀ (density-fitted, by analytic continuation), and with no level moved. Each estimates a band of the photoelectron spectrum, without spin–orbit coupling, though beyond about 20 eV a real band often breaks up into satellites. Levels that DFT puts deeper than 40 eV only keep DFT's energies, and are marked so. A level's make-up is Löwdin's, in the free atoms' orbitals. Each spin has levels of its own, which only roughly stand for the ion's multiplets.", "dipole_and_polarisability": "ωB97M-V without its VV10 term, in PySCF, with all electrons in x2c-TZVPPall and diffuse functions. The polarisability is the electronic part alone, from the dipole in small static fields."}, "checks_against_measurements": ["On 1 measured peak cross section of a transition metal's compound, BEB on Hartree–Fock's levels is off by 0.30 Å² (2.0%), but that is too few to judge. BEB on G₀W₀'s levels is off by 9.7%.", "The rates, and the cross sections away from the peak, aren't checked.", "On 23 measured first photoelectron bands of transition metals' compounds (mostly closed shells), G₀W₀ is off by a mean of 0.25 eV (2.6%) and at most 0.7 eV, which passes the limit of 5% that was set beforehand. Their deeper levels aren't checked.", "On 16 measured polarisabilities (of hydrides, halides, three metallocenes and OsO4), ωB97M-V is off by a mean of 0.31 Å³ (3.6%), which passes the limit of 6% that was set beforehand, as do its trends. It had no case like this one, so this counts as unchecked."], "vertical_ionisation_energy_eV": {"ωB97M-V": 8.36, "PBE0-D3(BJ)": 8.49, "r²SCAN-D4": 8.51, "B2GP-PLYP-D3(BJ)": 8.56}, "Hartree–Fock_orbitals_[binding_eV,kinetic_eV,electrons]": [[8.9, 43.4, 1, "moved to the ionisation energy"], [9.5, 44.6, 2], [9.9, 42.4, 1], [10.2, 47.0, 1], [11.9, 22.3, 2], [12.0, 25.2, 1], [12.6, 28.9, 1], [13.0, 27.3, 1], [13.4, 30.5, 1], [16.8, 50.6, 2], [17.4, 52.9, 2], [17.7, 52.1, 4], [18.1, 52.7, 6], [18.5, 51.1, 8], [19.4, 48.0, 2], [22.5, 69.9, 6], [23.0, 65.2, 2], [28.2, 15.2, 2], [41.7, 77.8, 7], [42.3, 78.5, 1], [50.6, 49.5, 3], [52.0, 49.3, 3], [82.5, 32.7, 2], [310.3, 436.2, 8], [562.8, 794.4, 8]], "BEB_cross_section_Å²": {"10 eV": 0.198, "12 eV": 0.831, "15 eV": 2.37, "20 eV": 5.14, "30 eV": 10.6, "50 eV": 15.7, "70 eV": 17.3, "100 eV": 17.4, "200 eV": 14.6, "500 eV": 8.98, "1000 eV": 5.55}, "its_peak": {"eV": 87, "Å²": 17.5}, "BEB_rate_coefficient_for_Maxwellian_electrons_m³_per_s": {"kT = 2 eV": {"value": 4.5e-16, "with_the_methods'_highest_and_lowest_ionisation_energies": [4.4e-16, 4.5e-16]}, "kT = 3 eV": {"value": 3.3e-15, "with_the_methods'_highest_and_lowest_ionisation_energies": [3.2e-15, 3.3e-15]}, "kT = 5 eV": {"value": 2e-14, "with_the_methods'_highest_and_lowest_ionisation_energies": [2e-14, 2e-14]}, "kT = 10 eV": {"value": 1.1e-13, "with_the_methods'_highest_and_lowest_ionisation_energies": [1.1e-13, 1.1e-13]}}, "on_G₀W₀'s_levels": {"G₀W₀_levels_[binding_eV,kinetic_eV,electrons,make-up]": [[8.3, 45.4, 1, "50% Mo 4d"], [8.7, 46.2, 3, "57% Mo 4d"], [9.0, 48.6, 1, "71% Mo 4d"], [11.2, 23.1, 2, "92% Cl 3p"], [11.2, 27.4, 1, "76% Cl 3p"], [11.5, 29.4, 1, "69% Cl 3p, 21% Mo 4d"], [12.1, 29.7, 2, "76% Cl 3p"], [14.6, 51.1, 2, "40% C 2s, 28% C 2p"], [15.4, 53.4, 3, "35% O 2p, 22% C 2p"], [15.9, 54.4, 4, "58% O 2p, 26% C 2p"], [16.1, 53.6, 4, "63% O 2p, 30% C 2p"], [16.5, 51.9, 6, "56% O 2p, 30% C 2p"], [16.8, 52.2, 5, "58% O 2p, 30% C 2p"], [19.2, 69.8, 4, "52% O 2p"], [19.6, 67.1, 3, "48% O 2p, 21% C 2s"], [19.8, 62.0, 1, "39% O 2p, 26% C 2s"], [23.8, 15.4, 2, "91% Cl 3s"], [35.1, 78.9, 6, "57% O 2s"], [35.9, 79.6, 2, "57% O 2s"], [45.8, 49.6, 5, "96% Mo 4p", "DFT's"], [46.5, 49.6, 1, "97% Mo 4p", "DFT's"], [72.9, 33.0, 2, "94% Mo 4s", "DFT's"], [283.6, 435.4, 8, "99% C 1s", "DFT's"], [525.9, 793.7, 8, "100% O 1s", "DFT's"]], "BEB_cross_section_Å²": {"10 eV": 0.501, "12 eV": 1.4, "15 eV": 3.28, "20 eV": 7.19, "30 eV": 13.6, "50 eV": 19.1, "70 eV": 20.7, "100 eV": 20.6, "200 eV": 17.0, "500 eV": 10.3, "1000 eV": 6.35}, "its_peak": {"eV": 82, "Å²": 20.9}, "BEB_rate_coefficient_for_Maxwellian_electrons_m³_per_s": {"kT = 2 eV": 7.3e-16, "kT = 3 eV": 4.9e-15, "kT = 5 eV": 2.8e-14, "kT = 10 eV": 1.4e-13}, "agreement": "Its first level, at 8.31 eV, is 1% below ωB97M-V's vertical ionisation energy. Its peak is 19% above that on Hartree–Fock's levels, and its rate at kT = 3 eV is 48% above theirs."}, "in_ωB97M-V": {"dipole_moment_D": 2.07, "mean_polarisability_Å³": 18.5}, "atoms_in_ωB97X-D3(BJ)_Å": "Mo 0.000 0.000 0.000; Cl 1.208 1.596 1.210; C 1.471 -1.381 0.409; O 2.240 -2.193 0.590; C -1.237 -1.472 0.504; O -1.921 -2.320 0.845; C 0.148 -0.704 -1.851; O 0.289 -1.093 -2.915; C -1.525 1.391 -0.439; O -2.354 2.116 -0.689", "run_times": ["ωB97X-D3(BJ) relaxations of a neutral species, with its vibrations, and its single points in four functionals and with spin–orbit coupling, and its ions at that structure, its Hartree–Fock orbitals and its dipole in small fields, in PySCF (10 atoms): 4,303 s on 8 vCPUs (AMD EPYC).", "ωB97X-D3(BJ) single points of a neutral and its cation, with the neutral's Hartree–Fock orbitals and G0W0 levels, in PySCF (10 atoms): 348 s on 8 vCPUs (Intel Xeon)."]}